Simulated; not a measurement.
{"formula": "NaAgCl5", "space_group": "C2/c", "property": "relaxed structure and formation energy", "method": {"name": "r²SCAN+rVV10", "program": "dft"}, "notes": ["DFT took every step of the relaxation. No distortion of lower symmetry was looked for, except any that an order of spins or orbitals brings, so the crystal may be unstable against one.", "The hull is built from a list of measured and predicted phases of these elements, in the same method. Most of those were relaxed by a learned potential and then loosely by DFT, which in a few left the potential's cell as it was.", "In our tests the cohesive energies of 22 transition metals missed by 0.4 eV per atom on average, and a compound carries its elements' errors in proportion.", "A label such as Cl1 counts that element's sites, in the structure's order.", "The formation energy is relative to bcc Na, fcc Ag and Cl₂ molecules."], "caution": "Some of these results are doubtful; see the notes after them.", "values": {"formation_energy_eV_per_atom": -0.837, "energy_above_hull_meV_per_atom": 83, "cohesive_energy_eV_per_atom": 2.39, "band_gap_eV": 0.0, "states_at_fermi_level_per_eV_per_atom": 0.1, "unenhanced_sommerfeld_coefficient_mJ_per_K2_per_mol_of_atoms": 0.23, "density_g_per_cm3": 2.52, "volume_Å3_per_atom": 29.02, "magnetic_order": "none", "dimensions_of_bonding": 3, "is_polar": false, "nearest_neighbours_Å": {"Cl–Cl": 2.04, "Ag–Cl": 2.39, "Na–Cl": 2.7}, "neighbours": {"Na": "6 Cl (2 at 2.70, 2 at 2.72 and 2 at 2.91 Å)", "Ag": "4 Cl (2 at 2.39 and 2 at 2.44 Å) [AgCl₄ square]", "Cl1": "2 Ag at 2.44 Å (159° apart)", "Cl2": "1 Ag at 2.39 Å and 2 Na at 2.70 and 2.72 Å", "Cl3": "1 Cl at 2.04 Å and 1 Na at 2.91 Å"}, "shortest_distances_of_other_pairs_Å": {"Na–Na": 3.98}, "lowest_mixture_of_other_formulas": [{"formula": "NaAgCl3", "space_group": "P2_1/c", "share_of_atoms": 0.714, "formation_energy_eV_per_atom": -1.205, "structure_is_by_analogy": true}, {"formula": "Cl2", "space_group": "Cmce", "share_of_atoms": 0.286, "formation_energy_eV_per_atom": -0.207, "structure_is_from": "the Materials Project"}], "energy_above_that_mixture_meV_per_atom": 83, "lower_form_from_a_second_start": {"space_group": "C2/c", "cell": {"a": 7.16, "b": 12.291, "c": 8.948, "beta": 109.99}, "sites": [["Na", "4e", 0, 0.0212, 0.25], ["Ag", "4c", 0.25, 0.25, 0], ["Cl", "4e", 0, 0.798, 0.25], ["Cl", "8f", 0.2514, 0.0633, 0.0749], ["Cl", "8f", 0.2805, 0.1687, 0.5116]]}}, "structure": {"cell": {"a": 9.877, "b": 12.016, "c": 7.554, "beta": 114.98}, "sites": [["Na", "4e", 0, 0.052, 0.25], ["Ag", "4c", 0.25, 0.25, 0], ["Cl", "4e", 0, 0.7123, 0.25], ["Cl", "8f", 0.1803, 0.069, 0.0617], ["Cl", "8f", 0.2544, 0.169, 0.5429]], "relaxed_in": "r²SCAN+rVV10", "before_relaxation": {"source": "a calculated one from the Alexandria database", "space_group": "C2/c", "cell": {"a": 11.582, "b": 10.747, "c": 8.671, "beta": 126.11}, "sites": [["Na", "4e", 0, 0.0408, 0.25], ["Ag", "4c", 0.25, 0.25, 0], ["Cl", "4e", 0, 0.6904, 0.25], ["Cl", "8f", 0.1702, 0.0788, 0.0958], ["Cl", "8f", 0.244, 0.163, 0.5463]]}}, "notes_on_the_results": {"notes": ["The states at the Fermi level are averaged over about 0.1 eV. Its bands overlap so little that this average may be what gives it most of them, so they and the Sommerfeld coefficient are only rough.", "The crystal's relaxation moved far from the starting structure.", "Through its 6 Cl, Na shares edges with 2 Na, and corners with 4 Ag. Through its 4 Cl, Ag shares corners with 4 Na and 2 Ag (Ag–Cl–Ag 159°).", "Started from a learned potential's guess instead, DFT relaxes the crystal into another form, with space group C2/c and 26.43 Å³ per atom, which is 14 meV per atom lower.", "Neighbours in that form: Na has 7 Cl at 2.74 to 3.10 Å. Ag has 4 Cl (2 at 2.39 and 2 at 2.41 Å) [AgCl₄ square]. Cl1 has 2 Ag at 2.41 Å (152° apart) and 1 Na at 2.74 Å. Cl2 has 1 Ag at 2.39 Å and 2 Na at 2.81 and 3.03 Å. Cl3 has 1 Cl at 2.04 Å and 1 Na at 3.10 Å.", "The other values and the later notes are of the crystal, and not of that form.", "Another structure of this formula, one from Alexandria in space group C2/c too but with its atoms arranged differently, lies 14 meV per atom below the crystal. That structure has a formation energy of −0.851 eV per atom and 26.5 Å³ per atom, and is listed with 14 atoms in its primitive cell. On its own mesh of k-points, that structure's gap is zero in r²SCAN+rVV10.", "No lower state came from starting with parallel or opposed spins.", "It has no gap, as the valence and conduction bands overlap, by at least 0.17 eV.", "Its bands, in r²SCAN+rVV10, touch or overlap only slightly, and that functional can close a real gap."], "on_the_method": {"known_error": "On compounds with a large volume per atom in our tests, it missed measured formation enthalpies by 0.06 eV per atom and volumes by 1.7% on average. Its competing phases and elements may have used any of our builds. Put on one zero, their energies agreed within 0.13 meV per atom in nine of ten, but about one magnetic run in fifty ended in another state."}}, "run_times": {"relaxation_and_ground_state": ["The learned potential PET-MAD, first guess at the structure, which DFT may not use (14 atoms): 12 s on 4 vCPUs (Intel Xeon).", "r²SCAN+rVV10 single point, 4 runs (14 atoms): from 13 s (48 k-points, light settings) to 21 s (24 k-points, spin-polarised) on 4 vCPUs (Intel Xeon), summing to 69 s.", "r²SCAN+rVV10 single point, 18 runs: from 8 s (14 atoms, 48 k-points, spin-polarised, light settings) to 30 s (28 atoms, 24 k-points, spin-polarised, light settings) on 16 vCPUs, summing to 4.5 min.", "r²SCAN+rVV10 relaxation, 5 runs (14 atoms): from 6 s (3×3×3 k-mesh, 2 steps) to 35 s (96 k-points, 8 steps) on 16 vCPUs (Intel Xeon), summing to 89 s.", "r²SCAN+rVV10 single point with band energies, 3 runs (14 atoms, 120 k-points): from 15 s (bands at 46 k-points) to 33 s (bands at 186 k-points) on 16 vCPUs (Intel Xeon), summing to 64 s.", "Together these used 2.0 vCPU-hours."]}}